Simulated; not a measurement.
{"material": "Cr₃Si on InGaAs₂(110)", "family": "semiconductors under one contact", "design": {"semiconductor": "InGaAs2", "face": "(110)", "contact": "Cr3Si"}, "name": "Cr₃Si on InGaAs₂(110)", "semiconductor": "InGaAs2", "semiconductor_face": "(110)", "contact": "Cr3Si", "contact_structure": "A15", "contact_space_group": "Pm-3n", "spin": "none, so any magnetic order is left out", "terminating_element": null, "segregated_element": null, "method": "Periodic cells of alternating semiconductor and contact, each with two interfaces and its own orientation of the contact, which takes the strain. The learned potential PET-MAD chose each cell's endings and arrangement. Our DFT code then relaxed all but the semiconductor's middle in r²SCAN (PAW, 480 eV). A barrier joins r²SCAN's Fermi level to the bulk's HSE06 band edges through the electrostatic potential in that middle, with spin–orbit coupling in the valence edge. It and the interface energy are means of the cell's two interfaces. The interface energy is against the bulk semiconductor and the strained contact, whose strain energy is the learned potential's, at the chemical potentials given, which are in the middle of any range that is left free, and against the pure element for any added atoms. That with no reservoir has each cell at the potentials that favour it least, of those that the two crystals allow with the difference between the two mixed elements held as given. A relaxation has settled once its forces are under 0.12 eV/Å and the next step promises under 0.03 eV, or once they are under 0.35 eV/Å and two steps have gained under 0.03 eV.", "check_against_measurements": {"summary": "The calculated electron barriers were compared with 84 published values, for cleanly laid metals and a few silicides on 16 semiconductors, and their difference between two semiconductors under one contact was 0.42 eV off (root mean square), or 0.38 eV without two partly finished cases. Diamond, SiC, GaN and ZnO were then set aside, as their barriers had been 0.6 to 1.2 eV off in separate checks of changing the contact, and on the other eleven it was 0.30 eV off, against 0.58 eV for predicting none, with barriers that were 0.16 eV too low on average, and nearly 0.4 eV on ZnS, ZnTe and CdTe. The difference between two contacts on one III–V crystal was worse than predicting none, and so was that between two nitrides or other such compounds on Si or Ge. On Ge, counting a later comparison, six of the seven contacts that were calculated under 0.35 eV measure 0.49 to 0.60. The ordered alloys, InAs, GaSb, AlSb, AlP, BP, BAs, BeTe, CdSe, the polar faces of CdS, compound contacts on any of these but Si and Ge, hole barriers, interface energies and the effect of changing the face are unchecked.", "properties": {"electron barrier": {"bar": "missed, with an error in a change of 0.42 eV, against a bar of 0.40 and 1.50 for predicting no change, once two partly finished cases are counted", "least_change_taken_as_resolved": "0.45 eV"}}, "failed": {"a barrier's change between two contacts on one III–V crystal": "an error in a change of 0.22 eV, against a bar of 0.40 and 0.17 for predicting no change", "a barrier's change between two nitrides or other such compounds on Si or Ge": "an error in a change of 0.36 eV, against a bar of 0.40 and 0.26 for predicting no change"}}, "notes": ["with one cell, the barrier is that of the arrangement found, and another search could give a different one", "arsenic's chemical potential is against its layers as r²SCAN relaxed them, which lie much further apart than in grey arsenic", "every interface is clean and at 0 K; the search lets the outer 3 to 4 Å of each crystal mix, which for a reactive metal can take up most or all of the contact, as that may be only 11 Å thick", "the search is short and can miss the lowest arrangement, and the barriers have no image lowering or band bending", "the k-mesh is shifted to leave out the zone's centre, so states at a band's very edge aren't sampled; a negative barrier means that the Fermi level lies in the band, and its size is rough", "VASP supplied the band edges' small steps from the k-mesh to the true extrema, and the spin–orbit shift", "the two mixed elements' chemical potentials differ as the energies of formation of InAs and GaAs do, or as nearly as the contact allows", "InGaAs₂ is an ordered crystal, which stands for the alloy with equal parts"], "caution": "Some of these results are doubtful; see the notes after them.", "electron_barrier_eV": -0.19, "hole_barrier_eV": 0.71, "hse06_band_gap_eV": 0.52, "interface_energy_J_per_m2": 2.22, "interface_energy_with_no_reservoir_J_per_m2": 2.46, "values_are": "means over the cells", "cells_without_a_result": 0, "barrier_standard_error_eV": 0.19, "barrier_standard_error_is": "from the difference between a cell's two interfaces", "chemical_potentials_against_the_elements_eV": {"In": -0.36, "Ga": -0.49, "As": -0.36, "Cr": -0.23, "Si": -0.7}, "cells": [{"contact_face": "(100)", "contact_strains_percent": [-1.6, -6.6], "area_angstrom2": 73.8, "formula": "As38Cr66Ga18In18Si24", "electron_barrier_eV": -0.19, "hole_barrier_eV": 0.71, "interface_energy_J_per_m2": 2.22, "rough_electron_barriers_at_the_semiconductors_upper_and_lower_faces_from_the_field_in_its_middle_eV": [0.0, -0.38], "k_mesh": [4, 2, 1], "largest_force_eV_per_angstrom": 0.062, "relaxation_settled": true, "thickest_mixed_layer_angstrom": 0.0, "contact_atoms": 90, "contact_atoms_over_3.6_angstrom_from_the_semiconductors": 61, "structure_from_the_learned_potential": {"lattice_angstrom": [[0.0, 5.92, 0.0], [-12.462, 0.0, 0.0], [-1.304, 0.403, 38.55]], "species": ["Cr", "Cr", "Cr", "Cr", "Cr", "Cr", "Cr", "Si", "Si", "Si", "Cr", "Si", "Cr", "Cr", "Cr", "Cr", "Cr", "Cr", "Cr", "Si", "Cr", "Cr", "Si", "Si", "Si", "Cr", "Cr", "As", "As", "As", "Ga", "Ga", "As", "Ga", "As", "In", "As", "In", "In", "As", "Ga", "Ga", "As", "Ga", "As", "As", "As", "In", "As", "In", "As", "In", "Ga", "As", "Ga", "As", "Ga", "As", "As", "In", "As", "In", "As", "In", "Ga", "As", "Ga", "As", "Ga", "As", "As", "In", "As", "In", "As", "In", "Ga", "As", "Ga", "As", "Ga", "As", "As", "As", "As", "In", "In", "In", "Ga", "Ga", "As", "As", "Ga", "As", "In", "In", "As", "In", "As", "As", "As", "Cr", "Cr", "Si", "Si", "Si", "Cr", "Si", "Cr", "Cr", "Cr", "Cr", "Cr", "Cr", "Cr", "Cr", "Si", "Si", "Si", "Cr", "Cr", "Si", "Cr", "Cr", "Cr", "Cr", "Cr", "Cr", "Cr", "Cr", "Cr", "Cr", "Si", "Si", "Si", "Si", "Cr", "Cr", "Cr", "Cr", "Cr", "Cr", "Cr", "Cr", "Cr", "Cr", "Cr", "Cr", "Si", "Si", "Si", "Si", "Cr", "Cr", "Cr", "Cr", "Cr", "Cr", "Cr", "Cr", "Cr", "Cr", "Cr", "Cr"], "cartesian_positions_angstrom": [[-0.194, 3.757, -15.797], [-11.059, 2.184, -15.794], [-9.516, 0.698, -15.776], [-3.298, 0.781, -15.764], [-6.417, 3.7, -15.76], [-4.85, 2.211, -15.761], [-1.731, 5.21, -15.757], [-0.915, 1.524, -15.754], [-7.208, 1.453, -15.744], [-4.068, 4.458, -15.735], [-7.972, 5.122, -15.715], [-10.349, 4.415, -15.616], [-2.51, 2.963, -14.598], [-5.632, 5.915, -14.508], [-8.748, 2.91, -14.479], [-11.926, 5.979, -14.409], [-6.345, 2.192, -13.616], [-11.528, 3.183, -13.564], [-1.688, 0.986, -13.561], [-10.219, 1.263, -13.55], [-4.854, 3.713, -13.537], [-3.211, 5.25, -13.528], [-1.004, 4.483, -13.494], [-4.071, 1.461, -13.48], [-7.159, 4.406, -13.466], [-7.966, 0.686, -13.433], [-9.566, 4.938, -13.359], [-2.861, 3.13, -12.125], [-12.442, 1.525, -12.023], [-9.516, 2.947, -12.006], [-11.535, 5.137, -11.772], [-4.67, 5.481, -11.513], [-6.47, 1.234, -11.391], [-8.515, 5.593, -11.209], [-12.399, 4.482, -9.477], [-2.137, 3.071, -9.447], [-4.254, 4.566, -9.238], [-6.288, 2.929, -9.346], [-10.368, 2.872, -9.301], [-8.345, 4.526, -9.082], [-0.01, 5.854, -7.339], [-4.164, 5.942, -7.222], [-2.064, 1.368, -7.401], [-8.261, 5.979, -7.146], [-10.39, 1.286, -7.265], [-6.218, 1.381, -7.249], [-8.308, 4.557, -5.193], [-10.385, 2.96, -5.193], [-4.154, 4.557, -5.193], [-6.231, 2.96, -5.193], [-12.462, 4.557, -5.193], [-2.077, 2.96, -5.193], [-8.308, 0.0, -3.116], [-10.385, 1.363, -3.116], [-4.154, 0.0, -3.116], [-6.231, 1.363, -3.116], [-12.462, 0.0, -3.116], [-2.077, 1.363, -3.116], [-8.308, 4.557, -1.038], [-10.385, 2.96, -1.038], [-4.154, 4.557, -1.038], [-6.231, 2.96, -1.038], [-12.462, 4.557, -1.038], [-2.077, 2.96, -1.038], [-8.308, 0.0, 1.038], [-10.385, 1.363, 1.038], [-4.154, 0.0, 1.038], [-6.231, 1.363, 1.038], [-12.462, 0.0, 1.038], [-2.077, 1.363, 1.038], [-8.308, 4.557, 3.116], [-10.385, 2.96, 3.116], [-4.154, 4.557, 3.116], [-6.231, 2.96, 3.116], [-12.462, 4.557, 3.116], [-2.077, 2.96, 3.116], [-8.308, 0.0, 5.193], [-10.385, 1.363, 5.193], [-4.154, 0.0, 5.193], [-6.231, 1.363, 5.193], [-12.462, 0.0, 5.193], [-2.077, 1.363, 5.193], [-0.03, 4.537, 7.178], [-8.33, 4.5, 7.262], [-4.134, 4.627, 7.388], [-10.44, 2.931, 7.284], [-2.11, 2.948, 7.266], [-6.189, 2.98, 7.282], [-0.128, 5.808, 9.275], [-8.41, 5.922, 9.263], [-10.506, 1.299, 9.35], [-6.264, 1.281, 9.344], [-3.964, 6.048, 9.506], [-1.947, 1.573, 9.486], [-0.833, 3.747, 11.005], [-6.9, 2.785, 11.336], [-8.73, 4.773, 11.469], [-10.474, 2.766, 11.586], [-3.456, 4.945, 11.945], [-4.205, 2.392, 12.304], [-0.326, 0.632, 12.343], [-12.474, 2.757, 13.59], [-1.615, 4.473, 13.649], [-5.467, 4.733, 13.687], [-8.457, 1.782, 13.691], [-11.602, 4.87, 13.72], [-7.642, 3.979, 13.736], [-2.192, 2.057, 13.764], [-9.266, 5.513, 13.774], [-10.804, 1.151, 13.805], [-6.059, 2.381, 13.847], [-3.906, 0.474, 13.938], [-3.838, 3.386, 14.734], [-10.031, 3.344, 14.697], [-6.88, 0.354, 14.742], [-0.766, 0.439, 14.781], [-2.311, 4.889, 15.934], [-11.631, 1.916, 15.925], [-8.481, 4.809, 15.964], [-12.393, 4.168, 15.97], [-7.715, 2.554, 15.986], [-5.33, 1.831, 16.0], [-9.266, 1.136, 15.986], [-10.837, 5.58, 15.986], [-1.478, 2.68, 16.003], [-6.162, 4.056, 16.014], [-4.628, 5.523, 16.072], [-3.017, 1.196, 16.082], [-0.707, 0.427, 17.107], [-10.055, 3.353, 17.063], [-6.939, 0.369, 17.102], [-3.816, 3.366, 17.104], [-11.603, 4.844, 18.255], [-8.501, 1.867, 18.258], [-5.385, 4.828, 18.286], [-2.254, 1.9, 18.281], [-12.388, 2.623, 18.238], [-9.28, 5.555, 18.251], [-6.165, 2.591, 18.254], [-3.043, 5.58, 18.271], [-10.829, 1.154, 18.24], [-7.717, 4.093, 18.254], [-4.595, 1.145, 18.284], [-1.478, 4.136, 18.238], [-0.697, 0.41, 19.398], [-10.052, 3.352, 19.391], [-6.945, 0.389, 19.398], [-3.819, 3.366, 19.397], [-11.607, 1.875, 20.517], [-8.5, 4.828, 20.534], [-5.387, 1.881, 20.53], [-2.258, 4.862, 20.52], [-10.832, 5.553, 20.558], [-7.717, 2.598, 20.536], [-4.597, 5.577, 20.542], [-1.473, 2.627, 20.52], [-9.281, 1.136, 20.539], [-6.166, 4.111, 20.54], [-3.043, 1.17, 20.549], [-12.383, 4.117, 20.541], [-0.693, 0.398, 21.716], [-10.068, 3.349, 21.709], [-6.944, 0.393, 21.708], [-3.818, 3.382, 21.668]]}, "structure_relaxed_in_r2scan": {"lattice_angstrom": [[0.0, 5.92, 0.0], [-12.462, 0.0, 0.0], [-1.275, 0.446, 38.621]], "species": ["Cr", "Cr", "Cr", "Cr", "Cr", "Cr", "Cr", "Si", "Si", "Si", "Cr", "Si", "Cr", "Cr", "Cr", "Cr", "Cr", "Cr", "Cr", "Si", "Cr", "Cr", "Si", "Si", "Si", "Cr", "Cr", "As", "As", "As", "Ga", "Ga", "As", "Ga", "As", "In", "As", "In", "In", "As", "Ga", "Ga", "As", "Ga", "As", "As", "As", "In", "As", "In", "As", "In", "Ga", "As", "Ga", "As", "Ga", "As", "As", "In", "As", "In", "As", "In", "Ga", "As", "Ga", "As", "Ga", "As", "As", "In", "As", "In", "As", "In", "Ga", "As", "Ga", "As", "Ga", "As", "As", "As", "As", "In", "In", "In", "Ga", "Ga", "As", "As", "Ga", "As", "In", "In", "As", "In", "As", "As", "As", "Cr", "Cr", "Si", "Si", "Si", "Cr", "Si", "Cr", "Cr", "Cr", "Cr", "Cr", "Cr", "Cr", "Cr", "Si", "Si", "Si", "Cr", "Cr", "Si", "Cr", "Cr", "Cr", "Cr", "Cr", "Cr", "Cr", "Cr", "Cr", "Cr", "Si", "Si", "Si", "Si", "Cr", "Cr", "Cr", "Cr", "Cr", "Cr", "Cr", "Cr", "Cr", "Cr", "Cr", "Cr", "Si", "Si", "Si", "Si", "Cr", "Cr", "Cr", "Cr", "Cr", "Cr", "Cr", "Cr", "Cr", "Cr", "Cr", "Cr"], "cartesian_positions_angstrom": [[-0.198, 3.712, -15.758], [-11.1, 2.223, -15.804], [-9.544, 0.718, -15.779], [-3.318, 0.754, -15.811], [-6.442, 3.7, -15.779], [-4.884, 2.223, -15.789], [-1.744, 5.198, -15.765], [-0.956, 1.508, -15.789], [-7.228, 1.454, -15.77], [-4.096, 4.446, -15.744], [-8.001, 5.16, -15.731], [-10.346, 4.433, -15.674], [-2.546, 2.975, -14.64], [-5.652, 5.912, -14.552], [-8.757, 2.936, -14.555], [-11.953, 5.9, -14.522], [-6.392, 2.213, -13.631], [-11.407, 3.374, -13.508], [-1.693, 0.971, -13.574], [-10.334, 1.306, -13.61], [-4.887, 3.723, -13.477], [-3.213, 5.27, -13.557], [-1.029, 4.446, -13.443], [-4.102, 1.472, -13.538], [-7.192, 4.462, -13.48], [-8.034, 0.792, -13.348], [-9.649, 4.944, -13.324], [-2.867, 3.057, -12.14], [-12.437, 1.6, -12.032], [-9.36, 2.849, -12.045], [-11.622, 5.212, -11.714], [-4.621, 5.499, -11.498], [-6.416, 1.25, -11.389], [-8.518, 5.588, -11.182], [-12.374, 4.537, -9.412], [-2.078, 3.087, -9.447], [-4.224, 4.561, -9.24], [-6.27, 2.922, -9.346], [-10.392, 2.822, -9.396], [-8.351, 4.489, -9.072], [0.011, 5.879, -7.305], [-4.151, 5.945, -7.229], [-2.057, 1.377, -7.391], [-8.277, 5.972, -7.163], [-10.385, 1.316, -7.272], [-6.216, 1.372, -7.244], [-8.308, 4.557, -5.193], [-10.385, 2.96, -5.193], [-4.154, 4.557, -5.193], [-6.231, 2.96, -5.193], [-12.462, 4.557, -5.193], [-2.077, 2.96, -5.193], [-8.308, 0.0, -3.116], [-10.385, 1.363, -3.116], [-4.154, 0.0, -3.116], [-6.231, 1.363, -3.116], [-12.462, 0.0, -3.116], [-2.077, 1.363, -3.116], [-8.308, 4.557, -1.038], [-10.385, 2.96, -1.038], [-4.154, 4.557, -1.038], [-6.231, 2.96, -1.038], [-12.462, 4.557, -1.038], [-2.077, 2.96, -1.038], [-8.308, 0.0, 1.038], [-10.385, 1.363, 1.038], [-4.154, 0.0, 1.038], [-6.231, 1.363, 1.038], [-12.462, 0.0, 1.038], [-2.077, 1.363, 1.038], [-8.308, 4.557, 3.116], [-10.385, 2.96, 3.116], [-4.154, 4.557, 3.116], [-6.231, 2.96, 3.116], [-12.462, 4.557, 3.116], [-2.077, 2.96, 3.116], [-8.308, 0.0, 5.193], [-10.385, 1.363, 5.193], [-4.154, 0.0, 5.193], [-6.231, 1.363, 5.193], [-12.462, 0.0, 5.193], [-2.077, 1.363, 5.193], [-0.045, 4.51, 7.142], [-8.341, 4.483, 7.246], [-4.148, 4.612, 7.367], [-10.454, 2.916, 7.298], [-2.121, 2.919, 7.292], [-6.202, 2.953, 7.308], [-0.167, 5.716, 9.288], [-8.43, 5.896, 9.257], [-10.541, 1.24, 9.32], [-6.288, 1.248, 9.364], [-3.986, 6.0, 9.512], [-1.96, 1.537, 9.517], [-0.881, 3.704, 10.997], [-6.914, 2.801, 11.335], [-8.77, 4.704, 11.426], [-10.514, 2.714, 11.529], [-3.415, 4.809, 11.96], [-4.266, 2.29, 12.298], [-0.255, 0.636, 12.351], [-12.433, 2.797, 13.552], [-1.584, 4.507, 13.634], [-5.456, 4.839, 13.729], [-8.457, 1.856, 13.72], [-11.57, 4.891, 13.748], [-7.617, 4.032, 13.741], [-2.147, 2.105, 13.775], [-9.236, 5.578, 13.763], [-10.755, 1.153, 13.837], [-6.084, 2.489, 13.86], [-3.732, 0.436, 13.87], [-3.835, 3.438, 14.694], [-10.016, 3.397, 14.744], [-6.885, 0.423, 14.774], [-0.757, 0.477, 14.788], [-2.307, 4.928, 15.917], [-11.629, 1.962, 15.94], [-8.467, 4.867, 15.974], [-12.39, 4.194, 15.998], [-7.705, 2.625, 16.017], [-5.325, 1.888, 16.021], [-9.261, 1.18, 16.021], [-10.825, 5.64, 16.015], [-1.482, 2.724, 16.032], [-6.134, 4.104, 16.027], [-4.608, 5.594, 16.08], [-3.014, 1.223, 16.075], [-0.701, 0.461, 17.111], [-10.046, 3.408, 17.081], [-6.935, 0.418, 17.122], [-3.798, 3.417, 17.095], [-11.6, 4.888, 18.28], [-8.492, 1.923, 18.283], [-5.371, 4.877, 18.297], [-2.253, 1.931, 18.294], [-12.375, 2.665, 18.273], [-9.266, 5.615, 18.288], [-6.153, 2.649, 18.294], [-3.026, 5.615, 18.302], [-10.829, 1.199, 18.274], [-7.72, 4.147, 18.287], [-4.59, 1.189, 18.316], [-1.476, 4.17, 18.268], [-0.692, 0.449, 19.427], [-10.043, 3.408, 19.424], [-6.938, 0.439, 19.432], [-3.809, 3.404, 19.417], [-11.601, 1.926, 20.574], [-8.496, 4.887, 20.592], [-5.377, 1.924, 20.57], [-2.245, 4.888, 20.586], [-10.832, 5.616, 20.58], [-7.713, 2.661, 20.573], [-4.591, 5.62, 20.582], [-1.468, 2.665, 20.555], [-9.269, 1.19, 20.574], [-6.147, 4.155, 20.569], [-3.029, 1.194, 20.574], [-12.372, 4.16, 20.578], [-0.694, 0.443, 21.768], [-10.054, 3.41, 21.771], [-6.926, 0.44, 21.767], [-3.819, 3.413, 21.716]]}}], "notes_on_the_results": {"notes": ["at electron barriers under 0.17 eV the Fermi level is inside r²SCAN's own conduction band, whose electrons may hold the barrier up", "the search could add or remove atoms at the chemical potentials given, as if from a reservoir, and the interface energy includes what that gained; had the two crystals been their only source, with pure elements left over or the alloy's proportions shifted, the same cells would give 2.46 J/m², or less if those elements reacted in turn", "the calculated gap is 0.2 to 0.4 eV narrower than the measured one"]}, "run_times": ["structure search with the learned potential PET-MAD (164 atoms): 1,357 s on 16 vCPUs (AMD EPYC).", "r²SCAN relaxation in our DFT code (164 atoms): 853 s on 16 vCPUs (Intel Xeon).", "r²SCAN single point in our DFT code (164 atoms): 863 s on 16 vCPUs (AMD EPYC)."]}